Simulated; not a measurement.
{"formula": "Sr2Mg4GaSn3", "space_group": "P-4m2", "property": "Mössbauer parameters", "of": {"nucleus": "119Sn"}, "method": {"name": "r²SCAN", "program": "dft", "known_error": "In our tests its isomer shifts missed 27 measured ones by 0.12 mm/s on average, and its splittings were typically a quarter off, and too large for tin(II)."}, "notes": ["The parameters are for atoms at rest. Velocities are for the γ ray of 23.87 keV. The splitting has the sign of eQVzz, for the excited level's tabulated quadrupole moment Q of −132 mb (Stone, IAEA, INDC(NDS)-0833, 2021). A site's number counts its element's sites in the structure's order.", "The isomer shift is against CaSnO₃ or SnO₂, from the density at the nucleus by a straight line that is fitted to the measured shifts of 27 sites. How well it ranks similar crystals hasn't been tested.", "Spin–orbit coupling is left out, which can move the gradients at and beside Sn. In our tests it moved some heavy elements' by next to nothing, and Bi's in Bi₂Se₃ by over half."], "values": {"sites": {"Sn1": {"isomer_shift_mm_per_s": 2.09, "quadrupole_splitting_mm_per_s": 1.32, "Vzz_1e21_V_per_m2": -15.9, "asymmetry": 0, "Vzz_axis": "along c"}, "Sn2": {"isomer_shift_mm_per_s": 1.8, "quadrupole_splitting_mm_per_s": 0.13, "Vzz_1e21_V_per_m2": -1.52, "asymmetry": 0.18, "Vzz_axis": "along c (towards a neighbouring Mg)"}}, "mean_isomer_shift_mm_per_s": 1.9}, "structure": {"cell": {"a": 4.702, "c": 12.209}, "sites": [["Sr", "2g", 0, 0.5, 0.2578], ["Mg", "1a", 0, 0, 0], ["Mg", "1b", 0.5, 0.5, 0], ["Mg", "2g", 0, 0.5, 0.6301], ["Ga", "1c", 0.5, 0.5, 0.5], ["Sn", "1d", 0, 0, 0.5], ["Sn", "2g", 0, 0.5, 0.8585]], "relaxed_in": "r²SCAN", "starting_structure": "a calculated one from the Alexandria database"}, "ground_state": {"method": "r²SCAN", "program": "dft", "energy_above_hull_meV_per_atom": 42, "magnetic_order": "none"}, "notes_on_the_results": {"notes": ["By Löwdin's projections, Sn1's valence shell holds 1.53 s and 3.34 p electrons, of which the p orbital along the axis of Vzz holds 1.33 electrons, and the two across it 1.01 each on average; Sn2's valence shell holds 1.54 s and 4.06 p electrons, of which the p orbital along the axis of Vzz holds 1.39 electrons, and the two across it 1.34 each on average. These counts move charge from anions to cations, so they compare only between sites with like neighbours, and to about 0.03 electron. In our tests such counts followed large changes of a gradient, but not always those of about 10%. In a few test crystals an s electron was worth about +3.6 mm/s of shift, and a p electron −0.4."]}, "run_times": {"this_property": ["r²SCAN single point with electric field gradients, 2 runs (10 atoms): 19 s (726 k-points) and 23 s (1,568 k-points) on 16 vCPUs (AMD EPYC).", "r²SCAN single point (10 atoms, 324 k-points): 38 s on 4 vCPUs (AMD EPYC).", "Together these used 14 vCPU-minutes."]}}